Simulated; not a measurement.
{"formula": "KCu3F8", "space_group": "C2/m", "property": "electric field gradients and quadrupole couplings", "method": {"name": "r²SCAN", "program": "dft", "known_error": "In our tests on 74 crystals, none a known magnet or with a U, 83 quadrupole couplings lay typically 10% from the measured ones, but small ones can be far off, and in four salts with nearly degenerate d orbitals Fe's Mössbauer splittings were mostly 1.6 to 3 times too large."}, "notes": ["The gradients are for atoms at rest. Vzz is the tensor's principal value of largest size. A coupling is the size of eQVzz/h, for the isotope's tabulated quadrupole moment Q (Stone, IAEA, INDC(NDS)-0833, 2021). A site's number counts its element's sites in the structure's order.", "The gradients are those of the magnetic state, whose order, uneven filling of the orbitals or slight distortion can give a site a gradient or an asymmetry that the structure's symmetry forbids. Where it makes a site's atoms differ, the largest is given. An NQR line leaves out the hyperfine field of that order, which would split it.", "The remaining notes are on the crystal's structure and ground state.", "r²SCAN can choose the wrong magnetic order, or give one to a crystal that really has none."], "caution": "The crystal's structure or ground state is in some doubt; see the notes after the results.", "structure": {"cell": {"a": 8.902, "b": 6.819, "c": 4.965, "beta": 95.61}, "sites": [["K", "2a", 0, 0, 0], ["Cu", "2b", 0, 0.5, 0], ["Cu", "4f", 0.25, 0.25, 0.5], ["F", "4i", 0.1632, 0, 0.5783], ["F", "4i", 0.3245, 0, 0.1791], ["F", "8j", 0.0837, 0.3062, 0.2507]], "relaxed_in": "r²SCAN", "starting_structure": "a calculated one from the Alexandria database"}, "values": {"sites": {"K": {"Vzz_1e21_V_per_m2": 2.13, "asymmetry": 0.78, "isotope": "39K", "quadrupole_coupling_size_MHz": 3.1, "highest_NQR_line_MHz": 1.7}, "Cu1": {"Vzz_1e21_V_per_m2": -5.18, "asymmetry": 0.15, "Vzz_axis": "towards a neighbouring F", "isotope": "63Cu", "quadrupole_coupling_size_MHz": 27.6, "highest_NQR_line_MHz": 13.8}, "Cu2": {"Vzz_1e21_V_per_m2": -18.8, "asymmetry": 0.1, "Vzz_axis": "at 90° to its shortest bond (to F)", "isotope": "63Cu", "quadrupole_coupling_size_MHz": 100, "highest_NQR_line_MHz": 50.1}, "F1": {"Vzz_1e21_V_per_m2": 12.7, "asymmetry": 0.6}, "F2": {"Vzz_1e21_V_per_m2": 13.1, "asymmetry": 0.28}, "F3": {"Vzz_1e21_V_per_m2": 17.1, "asymmetry": 0.17}}}, "ground_state": {"method": "r²SCAN", "program": "dft", "energy_above_hull_meV_per_atom": 27, "magnetic_order": "antiferromagnetic"}, "notes_on_the_results": {"notes": ["By Löwdin's projections, Cu1's d orbitals hold 8.82 electrons, and dxy + dx²−y² − (dxz + dyz)/2 − dz² is −0.02, with z along the axis of Vzz; Cu2's d orbitals hold 9.15 electrons, and dxy + dx²−y² − (dxz + dyz)/2 − dz² is −0.72, with z along the axis of Vzz. These counts move charge from anions to cations, so they compare only between sites with like neighbours, and to about 0.03 electron. A positive imbalance makes Vzz more positive, but uneven p orbitals, which aren't counted, often outweigh it.", "The remaining notes are on the crystal's structure and ground state.", "Without a U, the gap in r²SCAN of a compound with moments on an open d shell can be several times too narrow."]}, "run_times": {"this_property": ["r²SCAN single point with electric field gradients (24 atoms, 144 k-points, spin-polarised): 64 s on 16 vCPUs (Intel Xeon).", "r²SCAN single point (24 atoms, 144 k-points, spin-polarised): 99 s on 16 vCPUs (Intel Xeon).", "Together these used 43 vCPU-minutes."]}}